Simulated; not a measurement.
{"title": "The resistivity that dilute Ga adds to NiSi", "method": "Plane-wave PAW DFT in our DFT code, at 570 eV with a Fermi–Dirac smearing of 0.1 eV. In a small cell of 64 sites, r²SCAN relaxed each defect from one or more shaken starts with no symmetry, and the lowest end was searched for lower electronic and magnetic states in each functional but LAK, which is run without spin, and only where r²SCAN finds no moment. A moment that gains under 0.01 eV is dropped. That form, and up to two within 0.2 eV of it, were then relaxed with their symmetry held in a large cell of 192 sites at the crystal's own lattice, which chose between them. The resistivity is that of a lone defect in the infinite metal, to all orders in the large cell's self-consistent potential (on 3×3×3 k-points), and is averaged over its equivalent sites and orientations. One at.% is one defect for each 100 of the crystal's atoms. PBEsol, RPBE and LAK take the same structure, scaled to their own volume of the crystal. It's the cold, dilute limit, with no phonons, clusters or Kondo effect, and with no spin–orbit coupling unless that is named.", "our tests": "In our r²SCAN tests on about ten symmetric defects in six good metals, a denser mesh or a smearing of 0.04 eV changed the resistivity by at most 2%, and a cell of half the size by at most 4% (or 5% for one very weak scatterer). On 28 impurities' places, about twice as many fresh starts of the same kinds found nothing lower by more than about 0.01 eV, but other kinds of start often did. The functionals' spread is no bound on the error. Where H, B, C, N, O, F, P, S, Cl or Ar stands for a host atom, it was also searched from farther off that site. That found a lower form or pair at about one site in five, as their records say. Other guests had that search only in a few roomy hosts. About 600 of the searched sites also had a wider search in VASP, which led to a still lower form or pair at about 4% of them, so some of the rest probably have one too.", "lab check": "This method passed its lab check on elemental metals. The main method differed from the measured residual resistivities of 67 solutes and vacancies, in 12 elemental metals, by 30% on average, where our limit for passing is 35%. The 6 vacancies were off by a factor of 1.6 on average (5 too high), and the 12 solutes in cobalt by a factor of 1.6 on average (11 too low). The worst was a magnetic solute, too low by a factor of 4.9 in r²SCAN, but within a quarter in three other functionals. The main method differed from 6 less certain values, among them Ru's only two, by a factor of 2.3 on average. We found no measurement for Rh, Ir or a compound.", "host": {"formula": "NiSi", "structure": "MnP type", "space group": "Pnma (62)", "a, b and c in r²SCAN, Å": [5.112, 3.343, 5.573]}, "defects": [{"defect": "Ga on the Ni site", "the added resistivity in the dilute limit, in µΩ·cm per at.%, as a mean over directions": {"r²SCAN": 11.3, "PBEsol": 10.7, "RPBE": 10.8, "LAK": 12.0}, "the methods' range, as % of their mean": 12, "that resistivity along each axis, in r²SCAN": {"a": 7.82, "b": 11.5, "c": 14.5}, "that resistivity from the small cell, in r²SCAN": {"relaxed": 12.3, "with the host's atoms left on their sites": 18.2}, "the relaxed defect, in r²SCAN": {"nearest atoms' distances from it, Å (and those of their sites in the perfect crystal)": ["1 Si at 2.42 (2.25)", "2 Si at 2.49 (2.34)", "2 Si at 2.53 (2.37)", "1 Ni at 2.57 (2.64)", "1 Si at 2.57 (2.40)", "1 Ni at 2.64 (2.67)", "2 Ni at 2.65 (2.66)"], "largest move of a host atom, Å": 0.17, "swelling of the crystal at a fixed number of sites, Å³, from the stress": 8.2, "Bader charge, e": 0.22, "host atoms' median Bader charges, e": {"Ni": -0.52, "Si": 0.52}}, "search": {"starts": 1}}, {"defect": "Ga on the Si site", "the added resistivity in the dilute limit, in µΩ·cm per at.%, as a mean over directions": {"r²SCAN": 1.17, "PBEsol": 1.12, "RPBE": 1.18, "LAK": 1.23}, "the methods' range, as % of their mean": 9, "that resistivity along each axis, in r²SCAN": {"a": 0.876, "b": 1.33, "c": 1.31}, "that resistivity from the small cell, in r²SCAN": {"relaxed": 1.22, "with the host's atoms left on their sites": 1.28}, "the relaxed defect, in r²SCAN": {"nearest atoms' distances from it, Å (and those of their sites in the perfect crystal)": ["1 Ni at 2.35 (2.29)", "2 Ni at 2.38 (2.28)", "2 Ni at 2.43 (2.36)", "1 Ni at 2.46 (2.43)", "2 Si at 2.68 (2.68)"], "largest move of a host atom, Å": 0.1, "distance from the site's middle, Å": 0.06, "swelling of the crystal at a fixed number of sites, Å³, from the stress": 2.1, "Bader charge, e": 0.44, "host atoms' median Bader charges, e": {"Ni": -0.52, "Si": 0.52}}, "search": {"starts": 1}}], "where it sits": {"about": "Each place's energy over the lowest one's, in eV, with any host atom that it replaces returned to the crystal. Vibrations are left out, and this doesn't say how much dissolves. The energies depend on the host's chemical potentials, and are given at the two outer bounds, where one of its own point defects costs nothing. A compound that forms a second phase first can stop an eV or more short of either. A functional is left out if those defects lack it, or if in it they would form by themselves. A place that is lowest at both bounds is lowest at any composition, and otherwise these don't settle it.", "at the bound that is rich in Ni": {"on the Ni site": {"r²SCAN": 3.89, "PBEsol": 3.79, "RPBE": 3.47}, "on the Si site": {"r²SCAN": 0.0, "PBEsol": 0.0, "RPBE": 0.0}}, "at the bound that is rich in Si": {"on the Ni site": {"r²SCAN": 0.0, "PBEsol": 0.0, "RPBE": 0.0}, "on the Si site": {"r²SCAN": 0.32, "PBEsol": 0.34, "RPBE": 0.27}}, "halfway between those": {"on the Ni site": {"r²SCAN": 1.78, "PBEsol": 1.73, "RPBE": 1.6}, "on the Si site": {"r²SCAN": 0.0, "PBEsol": 0.0, "RPBE": 0.0}}}, "series": ["The resistivity of Ga in place of an atom in conductors for wiring", "The resistivity of foreign atoms on the Ni site of NiSi", "The resistivity of foreign atoms on the Si site of NiSi"], "structures, in r²SCAN": {"crystal": {"primitive vectors, Å": [[0.0, -3.3428, 0.0], [-5.1118, 0.0, 0.0], [0.0, 0.0, -5.5733]], "atoms, Å": ["Ni -5.0729 -2.5071 -1.7332", "Ni -2.5949 -0.8357 -4.5198", "Ni -0.039 -0.8357 -3.8401", "Ni -2.517 -2.5071 -1.0535", "Si -4.1978 -2.5071 -5.1098", "Si -3.47 -0.8357 -2.3232", "Si -0.914 -0.8357 -0.4635", "Si -1.6419 -2.5071 -3.2501"], "supercell, in primitive vectors": [[-3, 2, 0], [-3, -2, 0], [3, 0, 2]]}, "Ga on the Ni site": {"place in the crystal, Å": [-5.073, -2.507, -1.733], "nearest atoms, from there": ["Ga 0.016 0 -0.045", "Si -1.806 0 -1.635", "Si -0.987 1.785 1.365", "Si -0.987 -1.785 1.365", "Si 0.937 0 2.356", "Si 1.698 -1.79 -0.645", "Si 1.698 1.79 -0.645", "Ni 2.49 0 0.647", "Ni -2.524 0 0.659", "Ni -0.068 1.661 -2.107", "Ni -0.068 -1.661 -2.107", "Ni 0.009 -3.348 0.003", "Ni 0.009 3.348 0.003", "Si 0.883 0 -3.402", "Si 3.423 0 -1.524", "Ni -0.084 -1.693 3.497", "Ni -0.084 1.693 3.497", "Si -3.504 1.68 -0.585", "Si -3.504 -1.68 -0.585", "Si -1.673 3.353 -1.508", "Si -1.673 -3.353 -1.508", "Ni 2.483 1.692 2.785", "Ni 2.483 -1.692 2.785", "Ni 2.481 -1.678 -2.804", "Ni 2.481 1.678 -2.804", "Si 0.887 3.362 2.207", "Si 0.887 -3.362 2.207"]}, "Ga on the Si site": {"place in the crystal, Å": [-4.198, -2.507, -5.11], "nearest atoms, from there": ["Ga 0.021 0 0.058", "Ni 1.727 0 -1.556", "Ni -0.996 1.752 1.309", "Ni -0.996 -1.752 1.309", "Ni -0.897 0 -2.23", "Ni 1.639 -1.727 0.603", "Ni 1.639 1.727 0.603", "Si -1.828 -1.673 -0.922", "Si -1.828 1.673 -0.922", "Si 2.548 0 1.833", "Si -2.541 0 1.845", "Si 0.72 1.658 -2.78", "Si 0.72 -1.658 -2.78", "Si 0.72 -1.682 2.773", "Si 0.72 1.682 2.773", "Si 0 -3.335 -0.008", "Si 0 3.335 -0.008", "Ni -0.875 0 3.369", "Ni -3.43 0 -1.518", "Si 3.29 1.672 -0.931", "Si 3.29 -1.672 -0.931", "Ni -3.516 1.677 0.593", "Ni -3.516 -1.677 0.593", "Ni 1.683 3.339 -1.521", "Ni 1.683 -3.339 -1.521", "Ni -0.875 3.343 -2.201", "Ni -0.875 -3.343 -2.201"]}}, "run_times": ["r²SCAN relaxation of the perfect crystal in our DFT code (8 atoms): 19 s on 8 vCPUs (AMD EPYC).", "r²SCAN relaxations from several starts, without symmetry, in our DFT code, 2 runs (64 atoms): 323 to 494 s each on 16 vCPUs (AMD EPYC, Intel Xeon).", "r²SCAN search for lower electronic states in our DFT code, 2 runs (64 atoms): 362 to 603 s each on 16 vCPUs (AMD EPYC, AMD EPYC 9755).", "PBEsol stresses of the perfect crystal, for its volume, in our DFT code (8 atoms): 35 s on 8 vCPUs (AMD EPYC).", "PBEsol search for lower electronic states in our DFT code, 2 runs (64 atoms): 179 to 240 s each on 16 vCPUs (Intel Xeon).", "RPBE stresses of the perfect crystal, for its volume, in our DFT code (8 atoms): 35 s on 8 vCPUs (AMD EPYC).", "RPBE search for lower electronic states in our DFT code, 2 runs (64 atoms): 125 to 225 s each on 16 vCPUs (AMD EPYC, Intel Xeon).", "r²SCAN relaxation in our DFT code, 2 runs (192 atoms): 308 to 476 s each on 16 vCPUs (Intel Xeon 6975P-C).", "r²SCAN residual resistivity in our DFT code, 6 runs (64 to 192 atoms): 158 to 1,080 s each on 16 vCPUs (AMD EPYC, Intel Xeon).", "PBEsol residual resistivity in our DFT code, 2 runs (192 atoms): 222 to 601 s each on 16 vCPUs (AMD EPYC, Intel Xeon 6975P-C).", "RPBE residual resistivity in our DFT code, 2 runs (192 atoms): 332 to 613 s each on 16 vCPUs (Intel Xeon).", "LAK stresses of the perfect crystal, for its volume, in our DFT code (8 atoms): 39 s on 8 vCPUs (AMD EPYC).", "LAK residual resistivity in our DFT code, 2 runs (192 atoms): 419 to 718 s each on 16 vCPUs (AMD EPYC, Intel Xeon).", "r²SCAN single point on the perfect supercell in our DFT code, 2 runs (64 to 192 atoms): 13 to 29 s each on 16 vCPUs (AMD EPYC).", "PBEsol single point on the perfect supercell in our DFT code (192 atoms): 24 s on 16 vCPUs (AMD EPYC).", "RPBE single point on the perfect supercell in our DFT code (192 atoms): 25 s on 16 vCPUs (AMD EPYC).", "r²SCAN stresses of the perfect crystal, for its volume, in our DFT code (8 atoms): 59 s on 8 vCPUs (AMD EPYC)."]}